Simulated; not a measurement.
{"formula": "La2Ni4AuSi3", "space_group": "P-4m2", "property": "electric field gradients and quadrupole couplings", "method": {"name": "r²SCAN", "program": "our DFT code", "known_error": "These runs use's own PAW data, which differ from the ground state's."}, "notes": ["The gradients are for atoms at rest. Vzz is the tensor's principal value of largest size. A coupling is the size of eQVzz/h, for the isotope's tabulated quadrupole moment Q (Stone, IAEA, INDC(NDS)-0833, 2021). A site's number counts its element's sites in the structure's order.", "Spin–orbit coupling is left out, which can move the gradients at and beside Au. In our tests it moved some heavy elements' by next to nothing, and Bi's in Bi₂Se₃ by over half."], "caution": "Some of these results are doubtful; see the notes after them.", "structure": {"cell": {"a": 4.151, "c": 9.713}, "sites": [["La", "2g", 0, 0.5, 0.2469], ["Ni", "1a", 0, 0, 0], ["Ni", "1b", 0.5, 0.5, 0], ["Ni", "2g", 0, 0.5, 0.645], ["Au", "1c", 0.5, 0.5, 0.5], ["Si", "1d", 0, 0, 0.5], ["Si", "2g", 0, 0.5, 0.8845]], "relaxed_in": "r²SCAN", "starting_structure": "a guess, made by putting other elements into a known structure and scaling its cell"}, "values": {"sites": {"La": {"Vzz_1e21_V_per_m2": -4.53, "asymmetry": 0.48, "isotope": "139La", "quadrupole_coupling_size_MHz": 22.5, "highest_NQR_line_MHz": 4.72}, "Ni1": {"Vzz_1e21_V_per_m2": 0.19, "asymmetry": 0.0, "isotope": "61Ni", "quadrupole_coupling_size_MHz": 0.752, "highest_NQR_line_MHz": 0.376}, "Ni2": {"Vzz_1e21_V_per_m2": 1.12, "asymmetry": 0.0, "isotope": "61Ni", "quadrupole_coupling_size_MHz": 4.39, "highest_NQR_line_MHz": 2.19}, "Ni3": {"Vzz_1e21_V_per_m2": 1.06, "asymmetry": 0.89, "isotope": "61Ni", "quadrupole_coupling_size_MHz": 4.15, "highest_NQR_line_MHz": 2.33}, "Au": {"Vzz_1e21_V_per_m2": 17.8, "asymmetry": 0.0, "Vzz_axis": "along c", "isotope": "197Au", "quadrupole_coupling_size_MHz": 236, "highest_NQR_line_MHz": 118}, "Si1": {"Vzz_1e21_V_per_m2": -3.18, "asymmetry": 0.0}, "Si2": {"Vzz_1e21_V_per_m2": -0.38, "asymmetry": 0.98}}}, "ground_state": {"method": "r²SCAN", "program": "our DFT code", "energy_above_hull_meV_per_atom": 114, "magnetic_order": "none"}, "notes_on_the_results": {"notes": ["By Löwdin's projections in our DFT code, Au's d orbitals hold 9.59 electrons, and dxy + dx²−y² − (dxz + dyz)/2 − dz² is 0.00, with z along the axis of Vzz. These counts move charge from anions to cations, so they compare only between sites with like neighbours, and to about 0.03 electron. A positive imbalance makes Vzz more positive, but uneven p orbitals, which aren't counted, often outweigh it.", "The gradient at Au is less sure than the known error says. Those of linear gold(I) were 11 to 38% too small, and those of square-planar gold(III) up to 1.9 mm/s off, most of all where the measured one is near zero.", "The gradient at Ni1, Ni2 and Ni3 is less sure than the known error says. In our repeats of gradients over 0.3 × 10²¹ V/m² that passed our other checks, our DFT code's and VASP's sizes differed by over a quarter at 17 of 48 sites of Ni, against 4% of the sites of most other elements.", "At La, Ni1, Ni2, Ni3, Si1 and Si2, a coarser mesh of k-points may change the gradient by up to a quarter, or by 0.04 × 10²¹ V/m² where it is small.", "Where the asymmetry is near 1, Vzz's sign and axis say little."]}, "run_times": {"this_property": ["Our DFT code, r²SCAN single point with electric field gradients (10 atoms, 2,352 k-points): 2.0 min on 4 vCPUs (Intel Xeon).", "Our DFT code, r²SCAN single point with electric field gradients on a coarser k-mesh as a check (10 atoms, 1,152 k-points): 46 s on 4 vCPUs (Intel Xeon).", "Our DFT code, r²SCAN single point (10 atoms, 576 k-points): 57 s on 4 vCPUs (AMD EPYC).", "Together these used 15 vCPU-minutes."]}}